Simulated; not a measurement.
{"formula": "Sr8Pd3In4N5", "space_group": "Immm", "property": "magnetic ground state among collinear orders", "method": {"name": "r²SCAN", "program": "dft", "known_error": "On metals with no moment on V to Ni or in an f shell in our tests, it told rightly whether a magnet has a net moment or is an antiferromagnet in 4 of 7, gave moments to 7 of 18 that have no magnetic order, and made weak magnets' moments several times too large. Its competing phases and elements may have used any of our builds. Put on one zero, their energies agreed within 0.13 meV per atom in nine of ten, but about one magnetic run in fifty ended in another state."}, "notes": ["The moments are spins alone, and a site's is that within a sphere whose radius is about 0.4 of its atom's shortest bond.", "A label such as Pd2 counts that element's sites, in the structure's order."], "caution": "Some of these results are doubtful; see the notes after them.", "values": {"magnetic_order": "ferromagnetic", "kind_of_order_is_decided_in_this_method": false, "net_moment_μB_per_formula_unit": 0.71, "magnetisation_T": 0.018, "site_moments_μB": {"Pd2": 0.12, "N2": 0.1}, "spin_polarisation_at_fermi_level_percent": -51, "list_of_orders": [{"order": "parallel spins", "energy_meV_per_magnetic_atom": 0}, {"order": "no moments", "energy_meV_per_magnetic_atom": 9.5}]}, "structure": {"cell": {"a": 3.837, "b": 12.646, "c": 19.259}, "sites": [["Sr", "8l", 0, 0.3483, 0.3988], ["Sr", "8l", 0, 0.3551, 0.2161], ["Pd", "2a", 0, 0, 0], ["Pd", "4i", 0, 0, 0.1892], ["In", "4g", 0, 0.3626, 0], ["In", "4i", 0, 0, 0.414], ["N", "2b", 0, 0.5, 0.5], ["N", "8l", 0, 0.1635, 0.1919]], "relaxed_in": "r²SCAN", "starting_structure": "a calculated one from the Open Quantum Materials Database"}, "ground_state": {"method": "r²SCAN", "program": "dft", "energy_above_hull_meV_per_atom": 65}, "notes_on_the_results": {"notes": ["By their coarse meshes of k-points, the list's energies can be several meV off.", "The polarisation is averaged over about 0.1 eV, and is negative since it favours the minority spin.", "The magnetic order is undecided, since a rougher run with opposed spins, which are slight within the atomic spheres, ended near or below parallel spins and wasn't followed up. The values are for the lowest of the other states. DFT often gives a metal weak moments that the real one lacks, so this one's may not be real.", "No state is clearly lower than this one, of those found from seven collinear starts. The list's distances and energies, per magnetic atom, are from rougher runs with fewer k-points, on the structure relaxed from parallel spins. With the two compared states relaxed and with the full k-points, the best other state lies 8.3 meV per magnetic atom higher. One rougher run, whose opposed spins are slight within the atomic spheres, ended 3.7 meV per magnetic atom above parallel spins, and isn't counted among the other states. So parallel spins may lead by less or not at all. The atoms that count as magnetic here are 2/3 of the Pd."]}}